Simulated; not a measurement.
{"formula": "Nb5P3", "space_group": "Pnma", "property": "electric field gradients and quadrupole couplings", "method": {"name": "r²SCAN", "program": "dft", "known_error": "In our tests on 74 crystals, 83 quadrupole couplings of various elements lay typically 10% from the measured ones, and within 25% four times in five, though small ones can be far off."}, "notes": ["The gradients are for atoms at rest. Vzz is the tensor's principal value of largest size. A coupling is the size of eQVzz/h, for the isotope's tabulated quadrupole moment Q (Stone, IAEA, INDC(NDS)-0833, 2021). A site's number counts its element's sites in the structure's order."], "caution": "Some of these results are doubtful; see the notes after them.", "structure": {"cell": {"a": 25.463, "b": 3.443, "c": 11.512}, "sites": [["Nb", "4c", 0.0006, 0.25, 0.108], ["Nb", "4c", 0.0356, 0.25, 0.415], ["Nb", "4c", 0.0455, 0.25, 0.6942], ["Nb", "4c", 0.1517, 0.25, 0.5563], ["Nb", "4c", 0.177, 0.25, 0.9592], ["Nb", "4c", 0.2404, 0.25, 0.3444], ["Nb", "4c", 0.2739, 0.25, 0.6197], ["Nb", "4c", 0.3623, 0.25, 0.8429], ["Nb", "4c", 0.3758, 0.25, 0.2887], ["Nb", "4c", 0.3987, 0.25, 0.568], ["P", "4c", 0.0728, 0.25, 0.919], ["P", "4c", 0.1586, 0.25, 0.1875], ["P", "4c", 0.1969, 0.25, 0.7456], ["P", "4c", 0.2802, 0.25, -0.0005], ["P", "4c", 0.4232, 0.25, 0.0518], ["P", "4c", 0.451, 0.25, 0.7493]], "relaxed_in": "r²SCAN", "starting_structure": "a calculated one from the Materials Project"}, "values": {"sites": {"Nb1": {"Vzz_1e21_V_per_m2": -1.17, "asymmetry": 0.78, "Vzz_axis": "at 57° to its shortest bond (to P)", "isotope": "93Nb", "quadrupole_coupling_size_MHz": 9.02, "highest_NQR_line_MHz": 1.43}, "Nb2": {"Vzz_1e21_V_per_m2": 1.48, "asymmetry": 0.89, "Vzz_axis": "along a", "isotope": "93Nb", "quadrupole_coupling_size_MHz": 11.5, "highest_NQR_line_MHz": 1.78}, "Nb3": {"Vzz_1e21_V_per_m2": -4.57, "asymmetry": 0.56, "Vzz_axis": "at 23° to its shortest bond (to P)", "isotope": "93Nb", "quadrupole_coupling_size_MHz": 35.4, "highest_NQR_line_MHz": 5.74}, "Nb4": {"Vzz_1e21_V_per_m2": -3.43, "asymmetry": 0.52, "Vzz_axis": "at 15° to its shortest bond (to P)", "isotope": "93Nb", "quadrupole_coupling_size_MHz": 26.6, "highest_NQR_line_MHz": 4.33}, "Nb5": {"Vzz_1e21_V_per_m2": -5.63, "asymmetry": 0.82, "Vzz_axis": "along b", "isotope": "93Nb", "quadrupole_coupling_size_MHz": 43.5, "highest_NQR_line_MHz": 6.85}, "Nb6": {"Vzz_1e21_V_per_m2": -2.71, "asymmetry": 0.28, "Vzz_axis": "at 53° to its shortest bond (to P)", "isotope": "93Nb", "quadrupole_coupling_size_MHz": 21.0, "highest_NQR_line_MHz": 3.48}, "Nb7": {"Vzz_1e21_V_per_m2": -8.65, "asymmetry": 0.16, "Vzz_axis": "towards a neighbouring P", "isotope": "93Nb", "quadrupole_coupling_size_MHz": 66.9, "highest_NQR_line_MHz": 11.1}, "Nb8": {"Vzz_1e21_V_per_m2": 4.56, "asymmetry": 0.51, "Vzz_axis": "at 73° to its shortest bond (to P)", "isotope": "93Nb", "quadrupole_coupling_size_MHz": 35.3, "highest_NQR_line_MHz": 5.76}, "Nb9": {"Vzz_1e21_V_per_m2": -2.89, "asymmetry": 0.61, "Vzz_axis": "at 58° to its shortest bond (to P)", "isotope": "93Nb", "quadrupole_coupling_size_MHz": 22.3, "highest_NQR_line_MHz": 3.61}, "Nb10": {"Vzz_1e21_V_per_m2": -6.81, "asymmetry": 0.16, "Vzz_axis": "at 17° to its shortest bond (to P)", "isotope": "93Nb", "quadrupole_coupling_size_MHz": 52.7, "highest_NQR_line_MHz": 8.76}, "P1": {"Vzz_1e21_V_per_m2": 2.38, "asymmetry": 0.9}, "P2": {"Vzz_1e21_V_per_m2": 1.72, "asymmetry": 0.09}, "P3": {"Vzz_1e21_V_per_m2": -1.82, "asymmetry": 0.6}, "P4": {"Vzz_1e21_V_per_m2": 1.91, "asymmetry": 0.21}, "P5": {"Vzz_1e21_V_per_m2": -2.93, "asymmetry": 0.31}, "P6": {"Vzz_1e21_V_per_m2": -2.05, "asymmetry": 0.56}}}, "ground_state": {"method": "r²SCAN", "program": "dft", "energy_above_hull_meV_per_atom": 0, "magnetic_order": "none"}, "notes_on_the_results": {"notes": ["By Löwdin's projections, Nb10's d orbitals hold 4.47 electrons, and dxy + dx²−y² − (dxz + dyz)/2 − dz² is −0.15, with z along the axis of Vzz; Nb5's d orbitals hold 4.36 electrons, and dxy + dx²−y² − (dxz + dyz)/2 − dz² is −0.08, with z along the axis of Vzz; Nb7's d orbitals hold 4.47 electrons, and dxy + dx²−y² − (dxz + dyz)/2 − dz² is −0.22, with z along the axis of Vzz. These counts move charge from anions to cations, so they compare only between sites with like neighbours, and to about 0.03 electron. A positive imbalance makes Vzz more positive, but uneven p orbitals, which aren't counted, often outweigh it.", "At P1, P2, P3, P4, P5 and P6, a coarser mesh of k-points may change the gradient by up to a quarter, or by 0.04 × 10²¹ V/m² where it is small.", "Where the asymmetry is near 1, Vzz's sign and axis say little."]}, "run_times": {"this_property": ["r²SCAN single point with electric field gradients, 2 runs (64 atoms): 60 s (54 k-points) and 87 s (104 k-points) on 16 vCPUs (AMD EPYC).", "r²SCAN single point (64 atoms, 84 k-points): 2.5 min on 16 vCPUs (AMD EPYC).", "Together these used 80 vCPU-minutes."]}}